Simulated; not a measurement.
{"formula": "Cs2KNpO5", "space_group": "Immm", "property": "refractive index and optical absorption", "method": {"name": "r²SCAN by independent particles, moved to HSE06's gap, without excitons, local fields, phonons or spin–orbit coupling", "program": "dft", "known_error": "In our tests on 54 crystals with direct gaps over 1.2 eV, it missed the refractive index measured below the gap by 3% on average, while Abbe numbers were about a quarter too high, and absorption near the edge was often only half the measured."}, "notes": ["The onsets share the error of HSE06's gap. In our three tests on gaps that end in an empty f level, HSE06 without spin–orbit coupling lay 0 to 1.1 eV above the measured optical gap.", "Coordinates of k are in the reciprocal axes of the conventional cell.", "The remaining notes are on the crystal's structure and ground state.", "Where empty 5f levels set the gap, that in r²SCAN can be far narrower than a hybrid functional's, and we haven't tested it against measurement.", "With spin–orbit coupling a gap in r²SCAN is usually too narrow, so it needn't be nearer the real one than the gap without."], "caution": "Some of these results are doubtful; see the notes after them.", "values": {"refractive_index_at_long_wavelengths": 1.87, "electronic_permittivity": 3.49, "refractive_index_at_589_nm": 1.92, "refractive_index_at_589_nm_by_polarisation": {"along a": 1.92, "along b": 1.91, "along c": 1.94}, "birefringence_at_long_wavelengths": 0.043, "birefringence_at_589_nm": 0.037, "abbe_number": 21, "onset_of_direct_absorption_at_1_per_μm_eV": 4.09, "onset_above_band_gap_eV": 1.04, "onset_of_direct_absorption_at_10_per_μm_eV": 4.12, "direct_absorption_at_589_nm_per_μm": 0, "efficiency_of_an_ideal_solar_cell_0.5_μm_thick_by_direct_absorption_percent": 0.5}, "structure": {"cell": {"a": 4.344, "b": 6.328, "c": 13.8}, "sites": [["Cs", "4i", 0, 0, 0.2759], ["K", "2b", 0, 0.5, 0.5], ["Np", "2d", 0.5, 0, 0.5], ["O", "2c", 0.5, 0.5, 0], ["O", "8l", 0, 0.2831, 0.1003]], "relaxed_in": "r²SCAN", "starting_structure": "a calculated one from the Alexandria database"}, "ground_state": {"method": "r²SCAN", "program": "dft", "energy_above_hull_meV_per_atom": 29, "magnetic_order": "none"}, "notes_on_the_results": {"notes": ["Every transition is moved up by 1.77 eV, which makes the least direct gap 3.07 eV, as in HSE06. The band gap in HSE06 is 3.04 eV, and without phonons nothing is absorbed between the two.", "The transition across r²SCAN's least direct gap, at a point near k = (0, 0.3, 1), is forbidden or nearly so: its Kane energy 2|p|²/m is under 0.01 eV. No transition at that point up to 3.0 eV higher has a mean Kane energy of 1 eV.", "Direct absorption that is under 1 per μm, but can still matter in a thick piece, begins at the least direct gap of 3.07 eV.", "The polarisations' onsets lie close together: their spread, from where one reaches 1 per μm to where all do, is 0.07 eV.", "Up to 10 eV, the mean ε₂, smoothed by 0.1 eV, has 5 peaks, of which the lowest in energy and the most prominent are 3.6 at 4.2 eV, 2.9 at 6.2 eV, 6.1 at 8.1 eV and 5.0 at 9.4 eV.", "Sunlight (AM1.5G) offers 1.6 mA/cm² above the band gap of 3.04 eV, of which a film 500 nm thick on a mirror, with no reflection at its front, absorbs 0.2. With only the radiative loss of a perfect absorber with that gap, a film's efficiency would be 0.5%. That is as uncertain as the absorption near the edge.", "The shift exceeds the gap that it corrects, so the strength of the absorption near the edge is uncertain. With an empty 5f shell, the real absorption can begin far under HSE06's gap. UO₃'s begins about 1 eV under it (Wei et al., Chem. Sci. 16, 6744, 2025), and uranyl salts absorb from 2.5 eV (Skrodzki et al., Sci. Rep. 8, 11629, 2018), though our HSE06 gives UO₂F₂ a gap of 5.0 eV. If p, d or f levels of Np form a band edge, spin–orbit coupling mixes them, which can brighten a weak or forbidden transition, though not one that parity forbids. r²SCAN misplaces the f levels of Np, so the transitions from or to them are unreliable.", "Spin–orbit coupling, which is left out, narrows the least direct gap by 0.39 eV, and may move the onsets by as much. The Abbe number would be lower, with the edge so near to blue light. A solar cell's efficiency could be far from this one."]}, "run_times": {"this_property": ["HSE06 single point with band energies (9 atoms, 72 k-points, bands at 4 k-points): 63 s on 16 vCPUs (AMD EPYC).", "r²SCAN single point with independent-particle optics, 2 runs (9 atoms, 96 k-points): 11 s (1 k-point for the optics, 26 empty bands) and 2.4 min (49 empty bands, k·p interpolation between the k-points) on 4 vCPUs (AMD EPYC).", "Together these used 27 vCPU-minutes."]}}